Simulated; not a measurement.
{"formula": "BaSe2O5", "space_group": "P2_1/c", "property": "large polarons", "method": {"name": "r²SCAN, by Fröhlich's model and Feynman's solution of it, from the band masses, the Born charges and the vibrations at Γ", "program": "dft", "known_error": "In our tests on six simple semiconductors and halides, the electrons' coupling lay within 20% of the value that follows from measurements in five (listed by Devreese, arXiv:cond-mat/0004497) and was half of it in CuCl (whose measured phonon we took from memory), and holes, edges of d or f bands and compounds of Pb, Bi or Po weren't tested."}, "notes": ["Spin–orbit coupling is left out. Where an edge is made of the levels of Se, other than s levels, it can change that carrier's mass severalfold, and the other values change with the mass.", "Masses are in electron masses, at the polar phonons' energy from each band edge, and α is the Fröhlich coupling. The model leaves out short-range forces, which can trap a carrier whatever its α.", "Here k is in the reciprocal vectors of the cell that is given.", "The remaining notes are on the crystal's structure and ground state.", "The gap in r²SCAN is typically 20 to 30% too narrow, by our tests."], "structure": {"cell": {"a": 4.577, "b": 11.756, "c": 9.786, "beta": 92.48}, "sites": [["Ba", "4e", 0.2434, 0.1692, 0.4619], ["Se", "4e", 0.1852, 0.6053, 0.7436], ["Se", "4e", 0.2688, 0.5808, 0.355], ["O", "4e", 0.1169, 0.0358, 0.1578], ["O", "4e", 0.1554, 0.1566, 0.7584], ["O", "4e", 0.2335, 0.6913, 0.4598], ["O", "4e", 0.2404, 0.5585, 0.9043], ["O", "4e", 0.2887, 0.6388, 0.2001]], "relaxed_in": "r²SCAN", "starting_structure": "a calculated one from the Materials Project"}, "values": {"electron_frohlich_coupling": null, "electron_polaron_binding_meV": null, "electron_polaron_mass_m_e": null, "hole_frohlich_coupling": 8.55, "hole_polaron_binding_meV": null, "hole_polaron_mass_m_e": null, "mean_longitudinal_polar_phonon_meV": 36}, "ground_state": {"method": "r²SCAN", "program": "dft", "energy_above_hull_meV_per_atom": 0, "magnetic_order": "none"}, "notes_on_the_results": {"notes": ["ε∞ is 3.33 and ε₀ is 9.37, and 1/ε∞ − 1/ε₀, as a mean over directions, is 0.193. The longitudinal polar modes that screen most lie between 14 and 105 meV. One mean stands for them only roughly.", "Electrons, at a point near k = (0.47, 0.05, 0.37): by our interpolation, one of their bands is flat, or curves the other way, in some direction, so no mass is given, and the model isn't applied.", "Holes, at a point near k = (0.43, 0.03, 0.24): the conductivity mass is 5.6, and α uses ⟨√m⟩² = 4.5, over 2 bands. Summed over the polar modes, α is 8.55, and with a mean phonon of 36 meV the length √(ħ/2mω) is 4.8 Å. The polaron is bound by 388 meV, and its mass is 350. With the band's anisotropy, the coupling adds to the polaron's mass, to first order, as α = 10.31 would in a round band. The bands' mixing, which is left out, would make the polaron heavier. By direction and band, the masses run from about 1.3 to 19 or more, so one mass stands for them only roughly. The polaron's binding and mass count as no value, since so strongly coupled a carrier may well trap itself and hop, which a large polaron's model doesn't describe.", "Each band within 0.12 eV of an edge is calculated out to 0.4 Å⁻¹ from it, and interpolated smoothly between the calculated directions. The conductivity mass is from the carriers' mean squared speed in those bands, by Boltzmann's weights. Their kT is set to two fifths of the phonons' energy, so that a parabolic band's current would be carried at that energy.", "For the coupling and the range of masses, a band is taken as a parabola in each direction, which understates α and the polaron's mass where it flattens further out. Where it doesn't reach the phonons' energy, the parabola is fitted where it comes nearest to that, and is rough. In the coupling, a split-off band counts by its Boltzmann factor at 300 K, or is left out if it's over 0.04 eV away and flat in some direction. A polaron's mass is the conductivity mass times the factor that Feynman's whole solution gives for the ellipsoid that best fits its band."]}, "run_times": {"this_property": ["r²SCAN DFPT Γ-point phonons, permittivity and Born charges with their ground state (32 atoms, 20 k-points, further k-points of its own for the field's response): 5.3 min on 16 vCPUs (Intel Xeon).", "r²SCAN single point with band energies, 3 runs (32 atoms, 20 k-points): from 14 s (bands at 10 k-points) to 81 s (bands at 393 k-points) on 16 vCPUs (AMD EPYC), summing to 2.9 min.", "r²SCAN single point with band energies, 2 runs (32 atoms, 20 k-points, bands at 1 k-point): 22 to 23 s each on 4 vCPUs (AMD EPYC).", "Together these used 2.2 vCPU-hours."]}}